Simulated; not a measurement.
{"formula": "Y2IrCuGa4", "space_group": "Amm2", "property": "Bader charges", "method": {"name": "r²SCAN, with Bader's analysis of the density", "program": "our DFT code", "known_error": "In our tests on over 100 crystals, our DFT code's and VASP's mean charges of an element differed by 0.01 e in the median, and by about 0.3 e at most, in perchlorates, where our DFT code's match a calculation with all the electrons."}, "notes": ["Sites are numbered by element in the order of the structure's list, and are given only where an element's atoms differ by 0.05 e or more.", "A Bader charge is not an oxidation state: in a salt it's usually smaller, and in an alloy it also counts how the atoms share the space.", "Our own script averages the atoms' charges, and gives any maximum of the density on a bond between two like atoms of a non-metal or metalloid to those atoms.", "Electrons between the atoms, as in an electride, count as an atom's unless the density has a maximum there.", "The values leave out spin–orbit coupling."], "values": {"mean_charges_e": {"Y": 1.67, "Ir": -1.7, "Cu": -0.73, "Ga": -0.23}, "charges_of_unlike_sites_e": {"Y1": 1.71, "Y2": 1.63, "Ga1": -0.11, "Ga2": -0.34}, "mean_basin_volumes_Å3": {"Y": 15.3, "Ir": 24.4, "Cu": 16.7, "Ga": 17.9}}, "structure": {"cell": {"a": 6.662, "b": 4.224, "c": 10.175}, "sites": [["Y", "2a", 0, 0, 0], ["Y", "2b", 0.5, 0, 0.1577], ["Ir", "2a", 0, 0, 0.2855], ["Cu", "2b", 0.5, 0, 0.8718], ["Ga", "4c", 0.1989, 0, 0.7165], ["Ga", "4c", 0.3085, 0, 0.4432]], "relaxed_in": "r²SCAN", "starting_structure": "a calculated one from the Open Quantum Materials Database"}, "ground_state": {"method": "r²SCAN", "program": "our DFT code", "energy_above_hull_meV_per_atom": 4, "magnetic_order": "none"}, "run_times": {"this_property": ["Our DFT code, r²SCAN single point with Bader charges (8 atoms, 600 k-points): 49 s on 4 vCPUs (AMD EPYC)."]}}